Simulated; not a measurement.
{"formula": "Ba2Zn3In", "space_group": "Fmmm", "property": "relaxed structure and formation energy", "method": {"name": "r²SCAN", "program": "dft", "known_error": "On alloys and other crystals with few anions or none in our tests, it missed measured formation enthalpies by 0.05 eV per atom and volumes by 1.5% on average. Its competing phases and elements may have used any of our builds. Put on one zero, their energies agreed within 0.13 meV per atom in nine of ten, but about one magnetic run in fifty ended in another state."}, "notes": ["A learned potential took the relaxation's first steps, and DFT finished it. No distortion of lower symmetry was looked for, except any that an order of spins or orbitals brings, so the crystal may be unstable against one.", "The hull is built from a list of measured and predicted phases of these elements, in the same method. Most of those were relaxed by a learned potential and then loosely by DFT, which in a few left the potential's cell as it was.", "The states at the Fermi level are averaged over about 0.1 eV.", "A label such as Ba1 counts that element's sites, in the structure's order.", "The formation energy is relative to bcc Ba, hcp Zn and tetragonal In."], "caution": "Some of these results are doubtful; see the notes after them.", "structure": {"cell": {"a": 9.4, "b": 9.413, "c": 16.496}, "sites": [["Ba", "8f", 0.25, 0.25, 0.25], ["Ba", "8g", 0.2349, 0, 0], ["Zn", "8i", 0, 0, 0.1648], ["Zn", "16m", 0, 0.2486, 0.0809], ["In", "8i", 0, 0, 0.337]], "relaxed_in": "r²SCAN", "before_relaxation": {"source": "a calculated one from the Alexandria database", "space_group": "Fmmm", "cell": {"a": 9.244, "b": 9.597, "c": 16.778}, "sites": [["Ba", "8f", 0.25, 0.25, 0.25], ["Ba", "8g", 0.2357, 0, 0], ["Zn", "8i", 0, 0, 0.1648], ["Zn", "16m", 0, 0.2487, 0.0809], ["In", "8i", 0, 0, 0.3368]]}}, "values": {"formation_energy_eV_per_atom": -0.288, "energy_above_hull_meV_per_atom": 72, "cohesive_energy_eV_per_atom": 2.1, "band_gap_eV": 0.0, "states_at_fermi_level_per_eV_per_atom": 0.89, "unenhanced_sommerfeld_coefficient_mJ_per_K2_per_mol_of_atoms": 2.09, "density_g_per_cm3": 5.33, "volume_Å3_per_atom": 30.41, "magnetic_order": "none", "dimensions_of_bonding": 3, "is_polar": false, "nearest_neighbours_Å": {"Zn–Zn": 2.67, "Zn–In": 2.73, "Ba–Zn": 3.48}, "neighbours": {"Ba1": "8 Zn (4 at 3.61 and 4 at 3.65 Å) and 4 In at 3.62 Å", "Ba2": "10 Zn (4 at 3.48, 2 at 3.50 and 4 at 3.69 Å) and 2 In at 3.67 Å", "Zn1": "2 Zn at 2.72 Å, 1 In at 2.84 Å and 6 Ba (2 at 3.50 and 4 at 3.61 Å)", "Zn2": "2 Zn at 2.67 and 2.72 Å, 1 In at 2.73 Å and 6 Ba (2 at 3.48, 2 at 3.65 and 2 at 3.69 Å)", "In": "3 Zn (2 at 2.73 and 1 at 2.84 Å) and 6 Ba (4 at 3.62 and 2 at 3.67 Å)"}, "lowest_mixture_of_other_formulas": [{"formula": "BaZn5", "space_group": "Cmcm", "share_of_atoms": 0.6, "formation_energy_eV_per_atom": -0.26, "structure_is_from": "the Materials Project"}, {"formula": "BaIn", "space_group": "Cmcm", "share_of_atoms": 0.247, "formation_energy_eV_per_atom": -0.579, "structure_is_from": "the Materials Project"}, {"formula": "Ba28In11", "space_group": "Imm2", "share_of_atoms": 0.153, "formation_energy_eV_per_atom": -0.395, "structure_is_by_analogy": true}], "energy_above_that_mixture_meV_per_atom": 72}, "notes_on_the_results": {"notes": ["Another structure of this formula, one from Alexandria in space group Cm, lies 9 meV per atom below the crystal. That structure has a formation energy of −0.297 eV per atom and 27.6 Å³ per atom, and is listed with 6 atoms in its primitive cell. On its own mesh of k-points, that structure's gap is zero in r²SCAN.", "No lower state came from starting with parallel spins."]}, "run_times": {"relaxation_and_ground_state": ["The learned potential PET-MAD, first guess at the structure, which DFT may not use (12 atoms): 13 s on 4 vCPUs (AMD EPYC).", "r²SCAN single point, 4 runs (12 atoms): from 13 s (96 k-points, light settings) to 34 s (32 k-points, spin-polarised) on 4 vCPUs (AMD EPYC), summing to 1.7 min.", "r²SCAN single point (12 atoms, 243 k-points): 9 s on 16 vCPUs (AMD EPYC).", "r²SCAN relaxation, 2 runs (12 atoms): 17 s (128 k-points, 6 steps) and 19 s (243 k-points, 5 steps) on 16 vCPUs (AMD EPYC).", "r²SCAN single point with band energies (12 atoms, 147 k-points, bands at 110 k-points): 20 s on 16 vCPUs (AMD EPYC).", "Together these used 25 vCPU-minutes."]}}